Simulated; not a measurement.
{"formula": "Ti2Co2Ga", "space_group": "P4/mbm", "property": "orbital make-up of the electronic states", "method": {"name": "r²SCAN, with Löwdin's projections of the states", "program": "our DFT code", "known_error": "In our tests on 61 crystals, our DFT code and VASP agreed within 0.05 eV on a centre and 1 point on a share nine times in ten, but another choice of orbitals often changes a share by 10 to 60% of itself, and typically moves a centre by 0.1 eV, or by 0.3 for an early metal's d and 0.7 for a metal's p."}, "notes": ["Our DFT code projects the states on free atoms' orbitals, made orthogonal by Löwdin's method, and our own script averages over energy, so counts and shares are approximate.", "A shell's centre is the mean energy of the middle 80% of its filled states, over all its element's atoms, and its marks are the means around their 10% and 90% points. Its count includes its share of the bonds, so a formally empty shell has one too.", "Energies are from the Fermi level, and states are counted down to −12 eV, or −17 for Ti 3d, Ga 4s and Ga 4p. A shell may have gaps between its marks, so its centre is a mean and needn't be a level. Weight in a distant band can pull a mark far out, and the centre too.", "Densities of states are of both spins, and are converged to about 5%, except beside narrow peaks and in dips. Those at the Fermi level are averaged over about 0.1 eV, so beside a steep edge they take in its tail.", "The rest of the states lies in shells that aren't named, such as most elements' outer s, or in no orbital, as between the atoms. Most metals' empty p shells aren't projected on, so their neighbours' counts and shares take in part of that weight.", "The remaining notes are on the crystal's structure and ground state.", "r²SCAN puts the magnetic metals Cr, Fe and Co too low in energy beside many of their compounds, so one that has been made can seem unstable, most of all where that element is among its competing phases.", "r²SCAN can give a metal moments that are too large, or that the real one lacks, and can choose the wrong order."], "structure": {"cell": {"a": 6.755, "c": 2.965}, "sites": [["Ti", "4g", 0.1678, 0.6678, 0], ["Co", "4h", 0.3682, 0.8682, 0.5], ["Ga", "2b", 0, 0, 0.5]], "relaxed_in": "r²SCAN", "starting_structure": "a calculated one from the Alexandria database"}, "values": {"filled_shells": {"Ti 3d": {"electrons_per_atom": 2.9, "centre_eV": -2.07, "lower_mark_eV": -4.1, "upper_mark_eV": -0.4}, "Co 3d": {"electrons_per_atom": 7.9, "centre_eV": -1.99, "lower_mark_eV": -3.4, "upper_mark_eV": -0.7}, "Ga 4s": {"electrons_per_atom": 1.2, "centre_eV": -6.98, "lower_mark_eV": -8.8, "upper_mark_eV": -3.0}, "Ga 4p": {"electrons_per_atom": 2.6, "centre_eV": -3.2, "lower_mark_eV": -6.2, "upper_mark_eV": -0.6}}, "states_at_the_fermi_level_per_eV_per_atom": 0.88, "mean_states_per_eV_per_atom_in_ranges_from_the_fermi_level": {"−1.5 to 0 eV": 1.14, "−0.3 to 0 eV": 0.77, "0 to 0.3 eV": 0.75, "0 to 1.5 eV": 0.63}, "shares_at_the_fermi_level_percent": {"Ti 3d": 45, "Co 3d": 34, "Ga 4p": 9, "Ga 4s": 1, "the rest": 11}, "states_at_the_fermi_level_per_eV_per_atom_of_its_element": {"Ti 3d": 0.98, "Co 3d": 0.75, "Ga 4s": 0.032, "Ga 4p": 0.41}}, "ground_state": {"method": "r²SCAN", "program": "our DFT code", "energy_above_hull_meV_per_atom": 153, "magnetic_order": "antiferromagnetic"}, "notes_on_the_results": {"notes": ["Within 1.5 eV of the Fermi level the density of states, per eV and atom and averaged over about 0.1 eV, is highest (1.71) at −1.15 eV. Within 1.5 eV of the Fermi level it is lowest (0.34) at +0.65 eV."]}, "run_times": {"this_property": ["Our DFT code, r²SCAN single point with density of states (10 atoms, 432 k-points, 2,200-point k-mesh for the density of states, spin-polarised): 94 s on 16 vCPUs (Intel Xeon)."]}}